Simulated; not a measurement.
{"formula": "LaPO4", "space_group": "Cmcm", "property": "band gap under pressure", "method": {"name": "r²SCAN, from cells of slightly less and more volume with the shape and atoms relaxed, at 0 K", "program": "dft", "known_error": "In our tests of r²SCAN on nine mostly stiff crystals without moments, the gap's dE/d ln V was on average 1.0 eV from the measured one and its dE/dP 7 meV per GPa, though a soft crystal's error per GPa can be many times that."}, "notes": ["The remaining notes are on the crystal's structure and ground state.", "The gap in r²SCAN is typically 20 to 30% too narrow, by our tests."], "structure": {"cell": {"a": 7.193, "b": 6.413, "c": 7.287}, "sites": [["La", "4c", 0, 0.1502, 0.25], ["P", "4c", 0, 0.6529, 0.25], ["O", "8f", 0, 0.2006, 0.5819], ["O", "8g", 0.1716, 0.5098, 0.25]], "relaxed_in": "r²SCAN", "starting_structure": "a calculated one from the Open Quantum Materials Database"}, "values": {"gap_slope_with_pressure_meV_per_GPa": 65.3, "gap_slope_with_log_volume_eV": -6.76, "least_direct_gap_slope_with_log_volume_eV": -6.71, "hydrostatic_bulk_modulus_GPa": 104}, "measured": ["Measured on LaPO4 (P21/c): bulk modulus 117 GPa (polycrystal).", "Measured on LaPO4 (monazite, P21/c): bulk modulus 99 GPa."], "ground_state": {"method": "r²SCAN", "program": "dft", "energy_above_hull_meV_per_atom": 25, "band_gap_eV": 5.43, "magnetic_order": "none"}, "notes_on_the_results": {"notes": ["With 2% less and more volume (steps of 0.02 in ln V), and the shape and atoms relaxed, the pressure changes by +2.17 and −1.97 GPa, which is a bulk modulus of 104 GPa. Each 1% of volume changes a by 0.43%, b by 0.24% and c by 0.33%.", "The r²SCAN gap changes by +133 meV when squeezed and by −137 meV when stretched, so dE/d ln V is −6.76 eV and dE/dP is 65.3 meV per GPa.", "The least direct gap changes by +132 meV when squeezed and by −136 meV when stretched, so its dE/d ln V is −6.71 eV and its dE/dP is 64.8 meV per GPa.", "The remaining notes are on the crystal's structure and ground state.", "The crystal lies 25 meV per atom above another structure of this formula, a measured one (COD 9001647) in space group P2_1/c."]}, "run_times": {"this_property": ["r²SCAN relaxation in a fixed cell, 6 runs (12 atoms, 216 k-points): from 7 s (1 step) to 12 s (5 steps) on 16 vCPUs (AMD EPYC), summing to 59 s.", "r²SCAN single point with band energies, 3 runs (12 atoms, bands at 44 k-points): from 10 s (72 k-points) to 12 s (75 k-points) on 4 vCPUs, summing to 33 s.", "Together these used 18 vCPU-minutes."]}}